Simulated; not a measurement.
{"formula": "Pd3As", "space_group": "I-4", "property": "orbital make-up of the electronic states", "method": {"name": "r²SCAN, with Löwdin's projections of the states", "program": "our DFT code", "known_error": "In our tests on 61 crystals, our DFT code and VASP agreed within 0.05 eV on a centre and 1 point on a share nine times in ten, but another choice of orbitals often changes a share by 10 to 60% of itself, and typically moves a centre by 0.1 eV, or by 0.3 for an early metal's d and 0.7 for a metal's p."}, "notes": ["Our DFT code projects the states on free atoms' orbitals, made orthogonal by Löwdin's method, and our own script averages over energy, so counts and shares are approximate.", "A shell's centre is the mean energy of the middle 80% of its filled states, over all its element's atoms, and its marks are the means around their 10% and 90% points. Its count includes its share of the bonds, so a formally empty shell has one too.", "Energies are from the Fermi level, and states are counted down to −12 eV, or −17 for As 4s and As 4p. A shell may have gaps between its marks, so its centre is a mean and needn't be a level. Weight in a distant band can pull a mark far out, and the centre too.", "Densities of states are of both spins, and are converged to about 5%, except beside narrow peaks and in dips. Those at the Fermi level are averaged over about 0.1 eV, so beside a steep edge they take in its tail.", "The rest of the states lies in shells that aren't named, such as most elements' outer s, or in no orbital, as between the atoms. Most metals' empty p shells aren't projected on, so their neighbours' counts and shares take in part of that weight."], "caution": "The crystal's structure or ground state is in some doubt; see the notes after the results.", "values": {"filled_shells": {"Pd 4d": {"electrons_per_atom": 9.2, "centre_eV": -2.9, "lower_mark_eV": -5.1, "upper_mark_eV": -1.1}, "As 4s": {"electrons_per_atom": 1.6, "centre_eV": -12.21, "lower_mark_eV": -13.1, "upper_mark_eV": -4.4}, "As 4p": {"electrons_per_atom": 3.4, "centre_eV": -5.13, "lower_mark_eV": -6.7, "upper_mark_eV": -1.2}}, "states_at_the_fermi_level_per_eV_per_atom": 0.38, "mean_states_per_eV_per_atom_in_ranges_from_the_fermi_level": {"−1.5 to 0 eV": 0.94, "−0.3 to 0 eV": 0.41, "0 to 0.3 eV": 0.42, "0 to 1.5 eV": 0.35}, "shares_at_the_fermi_level_percent": {"Pd 4d": 59, "As 4p": 26, "As 4s": 4, "the rest": 11}, "states_at_the_fermi_level_per_eV_per_atom_of_its_element": {"Pd 4d": 0.3, "As 4s": 0.067, "As 4p": 0.39}}, "structure": {"cell": {"a": 10.06, "c": 4.842}, "sites": [["Pd", "8g", 0.0322, 0.1352, 0.2273], ["Pd", "8g", 0.076, 0.6119, 0.0103], ["Pd", "8g", 0.1723, 0.7208, 0.4947], ["As", "8g", 0.0446, 0.2181, 0.7297]], "relaxed_in": "r²SCAN", "starting_structure": "a calculated one from the Materials Project"}, "ground_state": {"method": "r²SCAN", "program": "our DFT code", "energy_above_hull_meV_per_atom": 0, "magnetic_order": "none"}, "notes_on_the_results": {"notes": ["Within 1.5 eV of the Fermi level the density of states, per eV and atom and averaged over about 0.1 eV, is highest (1.74) at the lower end of that range. Within 1.5 eV of the Fermi level it is lowest (0.21) at +0.50 eV.", "The remaining notes are on the crystal's structure and ground state.", "Learned potentials relaxed some other structures of this formula and put them higher, and DFT didn't calculate them, so one may still be lower."]}, "run_times": {"this_property": ["Our DFT code, r²SCAN single point with density of states (16 atoms, 8×8×8 k-mesh, 15×15×15 k-mesh for the density of states): 2.9 min on 16 vCPUs (AMD EPYC)."]}}